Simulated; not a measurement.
{"formula": "RbLaW2O8", "space_group": "C2/m", "property": "point defect", "of": {"defect": "W on La's site"}, "method": {"name": "HSE06 supercell at one k-point, with the atoms held where r²SCAN left them after a search in PBEsol, and corrected for its size", "program": "VASP 6.6.1, with our DFT code for the band gap and the permittivities, and pydefect 0.10.1 for the correction"}, "notes": ["Charges from +3 to −3 were calculated, in a supercell of 96 atoms whose images lie 10.9 Å apart. There, at one mean-value k-point, away from Γ, VASP relaxed 34 defect structures with PBEsol, and then, with r²SCAN, the best at each charge that the defect held. A relaxation stops, often at its first step in the second functional, once it is predicted to gain under 4 meV more in the first or 8 meV in the second, and that gain is counted. One that runs out of steps may have up to 50 meV left. The size correction (after Kumagai and Oba) uses a static permittivity of 12.3 to 14.2 by axis.", "Where W has a partly filled d or f shell, its levels are less sure, since its structures and spins come from semilocal functionals, and a hybrid too can misplace such a shell.", "Each charge's spin was chosen at a k-point that splits degenerate levels, and in PBEsol unless another came close there, so a higher one may be the true one. Only the nearest neighbours are listed, so longer bonds may be left out.", "The remaining notes are on the crystal's structure and ground state.", "In a wide-gap oxide of Ti, V, Nb, Ta, Mo or W, the gap in r²SCAN is typically 0 to 15% below the measured edge of absorption, by our tests."], "caution": "Some of these results are doubtful; see the notes after them.", "structure": {"cell": {"a": 10.39, "b": 10.941, "c": 7.682, "beta": 126.03}, "sites": [["Rb", "4i", 0.1853, 0, 0.5322], ["La", "4g", 0, 0.1973, 0], ["W", "4h", 0, 0.3369, 0.5], ["W", "4i", 0.3024, 0, 0.0672], ["O", "4i", 0.0836, 0, 0.9084], ["O", "4i", 0.4859, 0, 0.6547], ["O", "8j", 0.0438, 0.2389, 0.3571], ["O", "8j", 0.1667, 0.3745, 0.0519], ["O", "8j", 0.2154, 0.3743, 0.7307]], "relaxed_in": "r²SCAN", "starting_structure": "a measured one from the Crystallography Open Database"}, "values": {"host_band_gap_eV": 5.2, "stable_charges": [3, 2, 1, 0, -2, -3], "transition_levels": [{"charges": "+3/+2", "above_valence_band_eV": 2.78, "below_conduction_band_eV": 2.42}, {"charges": "+2/+1", "above_valence_band_eV": 3.27, "below_conduction_band_eV": 1.92}, {"charges": "+1/0", "above_valence_band_eV": 3.94, "below_conduction_band_eV": 1.26}, {"charges": "0/-2", "above_valence_band_eV": 4.13, "below_conduction_band_eV": 1.07}, {"charges": "-2/-3", "above_valence_band_eV": 4.86, "below_conduction_band_eV": 0.33}]}, "ground_state": {"method": "r²SCAN", "program": "our DFT code", "energy_above_hull_meV_per_atom": 0, "magnetic_order": "none"}, "notes_on_the_results": {"notes": ["VASP then ran HSE06 on seven of the defect's structures and on the perfect cell, with the atoms held. Those are the states that were stable in r²SCAN or might become so, with any other spin that lay lowest in PBEsol but that neither of the two could hold, and the hybrid hasn't tested any other charge. The valence-band top is the perfect cell's highest level, moved by r²SCAN's step from its k-point to the true top, and the gap of 5.2 eV is HSE06's by our DFT code. These values leave out spin–orbit coupling, which narrows the ground state's gap by 0.08 eV.", "As the Fermi level rises through the gap, the defect's charge goes from +3 to +2, then +1, then 0, then −2, then −3. (+3/+2) lies 2.78 eV above the valence-band top and 2.42 eV below the conduction-band bottom. (+2/+1) lies 3.27 eV above the valence-band top and 1.92 eV below the conduction-band bottom. (+1/0) lies 3.94 eV above the valence-band top and 1.26 eV below the conduction-band bottom. (0/−2) lies 4.13 eV above the valence-band top and 1.07 eV below the conduction-band bottom. It takes more than one electron at once (negative U), and there the charge −1 lies 0.48 eV higher. (−2/−3) lies 4.86 eV above the valence-band top and 0.33 eV below the conduction-band bottom.", "Counting from the valence-band top, the study from r²SCAN's energies, in the same gap, has (+3/+2) at 2.90 eV; (+2/+1) at 3.36 eV; (+1/0) at 3.82 eV; (0/−2) at 4.18 eV; (−2/−3) at 4.81 eV.", "At a charge of +3, it has 6 O at 1.81 to 2.03 Å, where La had 8 O at 2.47 to 2.57 Å (of which 2 O are now 3.34 Å away), and lies 0.7 Å off the site, and 2 O atoms have moved 1.4 to 1.5 Å towards the defect's site. At a charge of +2, with one unpaired electron and 75% of the atoms' spin on one W, it has 6 O at 1.82 to 2.13 Å, where La had 8 O at 2.47 to 2.57 Å (of which 2 O are now 3.34 to 3.37 Å away), and lies 0.7 Å off the site, and 2 O atoms have moved 1.4 to 1.5 Å towards the defect's site. At a charge of +1, with two unpaired electrons and 76% of the atoms' spin on one W, it has 6 O at 1.92 to 2.21 Å, where La had 8 O at 2.47 to 2.57 Å (of which 2 O are now 3.25 to 3.50 Å away), and lies 0.8 Å off the site, and 2 O atoms have moved 1.1 to 1.2 Å towards the defect's site. At a charge of 0, with three unpaired electrons and 70% of the atoms' spin on one W, it has 6 O at 1.97 to 2.20 Å, where La had 8 O at 2.47 to 2.57 Å (of which 2 O are now 3.21 to 3.40 Å away), and lies 0.7 Å off the site, and one O atom has moved 0.7 Å towards the defect's site. At a charge of −2, with three unpaired electrons and 61% of the atoms' spin on one W, it has 4 O at 1.94 to 2.05 Å, where La had 8 O at 2.47 to 2.57 Å (of which 4 O are now 3.41 to 3.68 Å away), and lies 1.2 Å off the site.", "At a charge of −1, HSE06 leaves a force of 0.8 eV/Å, net of any in the perfect cell, on an atom of a localised state that misses being stable by 0.48 eV, so that state might gain up to some tenths of an eV by relaxing.", "In the study in r²SCAN, the last electron at a charge of −3 is bound hardly more deeply, if at all, than one that traps itself in the perfect crystal, which gains 0.73 eV with its self-interaction avoided. So it may belong or pass to the host, and that charge may not be stable. In such a compound of W, HSE06's gap may be too wide as well as too narrow, and the levels' depths err with it.", "Another form of this crystal is 2 meV per atom lower, so this one may be unstable to a distortion that this supercell can't hold."], "on_the_method": {"known_error": "This sort of defect wasn't checked systematically, but donors' levels deeper than 0.1 eV were 0.3 eV from measured ones on average, and anion vacancies' 0.5 eV."}}, "run_times": {"this_property": ["Our DFT code, r²SCAN single point (24 atoms, 3×3×3 k-mesh): 12 s on 4 vCPUs (Intel Xeon 6975P-C).", "Our DFT code, HSE06 single point with band energies (24 atoms, 16 k-points, bands at 4 k-points): 57 s on 16 vCPUs (AMD EPYC).", "Our DFT code, r²SCAN single point with band energies (24 atoms, 60 k-points, bands at 4 k-points): 9 s on 16 vCPUs (Intel Xeon).", "Our DFT code, r²SCAN DFPT Γ-point phonons, permittivity and Born charges with their ground state (24 atoms, 3×3×3 k-mesh, further k-points of its own for the field's response): 6 s on one H100 GPU.", "pydefect, finite-size charge corrections, 43 runs: 2 to 4 s each on 4 vCPUs, summing to 1.8 min.", "Its runs, timed or not, include those on the perfect crystal, and the semilocal search for the defect's structures."]}}